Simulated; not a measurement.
{"formula": "HfZr2Ni4Bi2Sb2", "space_group": "I-42m", "property": "lattice thermal conductivity", "of": {"temperature_K": 600}, "method": {"name": "the phonons' Boltzmann equation with three-phonon, four-phonon and isotope scattering, and wave-like tunnelling between branches, on forces from r²SCAN", "program": "The DFT code, phono3py 4.13 and FourPhonon 1.3, with our own scripts for the force constants", "known_error": "In our test of r²SCAN near 300 K on 44 crystals that are bonded in three dimensions, it lay typically 13% above single crystals' measured values and 50% above polycrystals', and one in ten was off by a factor of 2."}, "notes": ["Hf and Zr are ordered here on sites with like surroundings, over which a real sample may mix them at random. The conductivity is the ordered model's. Scattering by disorder is left out, so the disordered alloy's may be several times lower, above all where it mixes unlike masses.", "The conductivity is a mean over directions, for the perfect lattice as it is at 0 K, whether or not that survives to this temperature.", "The force constants were fitted to the forces in 126 randomly displaced supercells, with Born charges found by perturbation theory with r²SCAN.", "The strongest bonds set the cubic forces' share, which says little of a loosely held atom.", "The carriers' medians are weighted by the heat that each mode carries, and that of the free path needn't be the product of the other two. These medians follow whichever modes still carry the heat, so more scattering can raise them.", "Branches are counted from the lowest at each wavevector.", "The phonons' mesh has 810 wavevectors, and a listed mode's share of the heat is that of all its equivalent wavevectors together. The modes nearest Γ also stand for the longer waves that the mesh misses, so their shares, and those of the lowest frequencies, depend on the mesh.", "Tunnelling between branches is in the conductivity, and is left out of the shares of the heat and of the medians.", "Wavevectors q are in the reciprocal axes of the conventional cell.", "The vibrations are calculated without spin–orbit coupling, which can shift them with such heavy atoms."], "caution": "The crystal's structure or ground state is in some doubt; see the notes after the results.", "structure": {"cell": {"a": 6.143, "c": 12.02}, "sites": [["Hf", "2a", 0, 0, 0], ["Zr", "4d", 0, 0.5, 0.25], ["Ni", "8i", 0.2359, 0.2359, 0.125], ["Bi", "4e", 0, 0, 0.2683], ["Sb", "4c", 0, 0.5, 0]], "relaxed_in": "r²SCAN", "starting_structure": "a calculated one from the Open Quantum Materials Database"}, "values": {"conductivity_W_per_m_K": 3.3, "conductivity_by_axis_W_per_m_K": {"a": 3.3, "b": 3.3, "c": 3.3}, "isotopically_pure_conductivity_W_per_m_K": 3.3, "conductivity_in_100_nm_grains_W_per_m_K": 2.4, "frequency_below_which_heat_is_carried_in_100_nm_grains_cm-1": {"50%": 58, "90%": 139}, "percent_of_heat_by_the_lowest_three_branches_in_100_nm_grains": 70, "lattice_thermal_diffusivity_mm2_per_s": 1.7, "isochoric_heat_capacity_MJ_per_m3_K": 1.98, "heat_carriers": {"median_free_path_nm": 39, "median_speed_km_per_s": 2.4, "median_lifetime_ps": 12, "percent_of_heat_capacity_that_carries_half_the_heat": 0.94}, "frequency_below_which_heat_is_carried_cm-1": {"50%": 48, "90%": 124}, "percent_of_heat_by_frequency_cm-1": {"0 to 40": 39, "40 to 60": 26, "60 to 80": 14, "80 to 100": 6, "100 to 120": 5, "120 to 140": 4, "140 to 160": 3, "over 160": 4}, "percent_of_heat_by_branch": {"1": 23, "2": 27, "3": 28, "4": 3, "5": 2, "6": 1, "7 to 33": 16}, "modes_that_carry_the_most_heat": [{"branch": 3, "at": "q = (1/9, 0, 1/5)", "equivalent_wavevectors": 8, "frequency_cm-1": 37, "speed_km_per_s": 4.3, "lifetime_ps": 28, "percent_of_heat": 4.7}, {"branch": 3, "at": "q = (1/9, 0, 0)", "equivalent_wavevectors": 4, "frequency_cm-1": 28, "speed_km_per_s": 4.6, "lifetime_ps": 35, "percent_of_heat": 4.1}, {"branch": 2, "at": "q = (1/9, 0, 1/5)", "equivalent_wavevectors": 8, "frequency_cm-1": 22, "speed_km_per_s": 2.6, "lifetime_ps": 45, "percent_of_heat": 2.8}, {"branch": 3, "at": "q = (0, 0, 1/5)", "equivalent_wavevectors": 2, "frequency_cm-1": 26, "speed_km_per_s": 4.4, "lifetime_ps": 56, "percent_of_heat": 2.7}, {"branch": 3, "at": "q = (1/9, 1/9, 1/5)", "equivalent_wavevectors": 8, "frequency_cm-1": 45, "speed_km_per_s": 4.2, "lifetime_ps": 18, "percent_of_heat": 2.6}, {"branch": 1, "at": "q = (1/9, 0, 1/5)", "equivalent_wavevectors": 8, "frequency_cm-1": 21, "speed_km_per_s": 2.5, "lifetime_ps": 40, "percent_of_heat": 2.3}, {"branch": 3, "at": "q = (2/9, 1/9, 1/5)", "equivalent_wavevectors": 16, "frequency_cm-1": 64, "speed_km_per_s": 3.7, "lifetime_ps": 11, "percent_of_heat": 2.1}, {"branch": 3, "at": "q = (1/9, 1/9, 0)", "equivalent_wavevectors": 4, "frequency_cm-1": 39, "speed_km_per_s": 4.4, "lifetime_ps": 23, "percent_of_heat": 2.0}], "heat_capacity_weighted_anharmonic_linewidth_percent_of_frequency": 1.4, "cubic_forces_at_classical_thermal_displacements_percent_of_harmonic": 19, "four_phonon_percent_of_heat_carrying_phonons_scattering": 5, "tunnelling_percent_of_conductivity": 6}, "ground_state": {"method": "r²SCAN", "program": "dft", "energy_above_hull_meV_per_atom": 14, "magnetic_order": "none"}, "notes_on_the_results": {"notes": ["The conductivity would be 5% higher without four-phonon scattering, and unchanged in the relaxation-time approximation.", "Our own correction for the longest sound waves, which phono3py's mesh samples poorly, gives 11% of the conductivity.", "The grains' walls are taken to scatter every phonon. The conductivity in grains includes 0.19 W/(m K) of tunnelling, which was calculated again with the walls' scattering added to the modes' widths.", "Tunnelling isn't calculated again for the mean values without four-phonon scattering and with one isotope of each element, but is held at 0.19 W/(m K).", "By the fitted force constants, the lowest optical mode at Γ is 85 cm⁻¹, moving the atoms mostly along c, with 95% of its kinetic energy on Bi; and the lowest mode of the waves that double the cell, at the zone-boundary point q = (0, 0, 1), is 57 cm⁻¹, moving the atoms mostly perpendicular to c, with 59% of its kinetic energy on Bi, 19% on Zr and 14% on Ni. A mode can be low because its atoms are heavy, so these shares needn't show which atom is held most loosely.", "A separate calculation of its harmonic spectrum, by frozen waves, found no imaginary mode at its own wavevectors.", "The remaining notes are on the crystal's structure and ground state.", "Without spin–orbit coupling, a narrow gap in r²SCAN of a compound of Sb, Te, Hg or Tl can be too wide as well as too narrow."]}, "run_times": {"this_property": ["Drawing of randomly displaced supercells: 1 s on 4 vCPUs (AMD EPYC).", "r²SCAN single point, 102 runs: from 17 s (44 atoms, 2×2×2 k-mesh) to 73 s (55 atoms, 12 k-points) on 16 vCPUs (Intel Xeon), summing to 60 min.", "r²SCAN single point, 28 runs (33 atoms): from 45 s (9 k-points) to 87 s (12 k-points) on 4 vCPUs (Intel Xeon), summing to 31 min.", "r²SCAN DFPT permittivity and Born charges with their ground state (11 atoms, 5×5×5 k-mesh, further k-points of its own for the field's response): 53 s on 16 vCPUs (Intel Xeon).", "phono3py and FourPhonon, phonon Boltzmann transport with three-phonon scattering and randomly sampled four-phonon processes, after a fit of force constants to given forces (11 atoms, 810 three-phonon q-points): 2.5 min on 16 vCPUs (AMD EPYC).", "Together these used 19 vCPU-hours."]}}